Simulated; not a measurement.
{"formula": "K3HSe", "space_group": "Pm-3m", "property": "refractive index and optical absorption", "method": {"name": "r²SCAN+rVV10 by independent particles, moved to HSE06's gap, without excitons, local fields, phonons or spin–orbit coupling", "program": "dft", "known_error": "In our tests on 54 crystals with direct gaps over 1.2 eV, it missed the refractive index measured below the gap by 3% on average, while Abbe numbers were about a quarter too high, and absorption near the edge was often only half the measured."}, "notes": ["The onsets share the error of HSE06's gap. In our tests on 150 semiconductors to which it gave 1 to 4 eV, HSE06 missed the measured gap by 0.3 eV on average, and was up to about 1 eV too narrow in ionic ones.", "The remaining notes are on the crystal's structure and ground state.", "The gap in r²SCAN+rVV10 is typically 20 to 30% too narrow, by our tests."], "caution": "Some of these results are doubtful; see the notes after them.", "structure": {"cell": {"a": 5.095}, "sites": [["K", "3c", 0, 0.5, 0.5], ["H", "1b", 0.5, 0.5, 0.5], ["Se", "1a", 0, 0, 0]], "relaxed_in": "r²SCAN+rVV10", "starting_structure": "a calculated one from the Alexandria database"}, "values": {"refractive_index_at_long_wavelengths": 1.85, "electronic_permittivity": 3.44, "refractive_index_at_589_nm": 1.93, "abbe_number": 15, "onset_of_direct_absorption_at_1_per_μm_eV": 3.99, "onset_above_band_gap_eV": 0.01, "onset_of_direct_absorption_at_10_per_μm_eV": 4.36, "direct_absorption_at_589_nm_per_μm": 0, "efficiency_of_an_ideal_solar_cell_0.5_μm_thick_by_direct_absorption_percent": 0.0}, "ground_state": {"method": "r²SCAN+rVV10", "program": "dft", "energy_above_hull_meV_per_atom": 17, "magnetic_order": "none"}, "notes_on_the_results": {"notes": ["Every transition is moved up by 0.41 eV, which makes the least direct gap 3.98 eV, as in HSE06. That is also its band gap.", "The transition across r²SCAN+rVV10's least direct gap, at Γ, is allowed: its Kane energy 2|p|²/m is 5.55 eV, as a mean over polarisations. That is summed over the 3 transitions within about 0.03 eV of the lowest.", "Up to 11 eV, the mean ε₂, smoothed by 0.1 eV, has peaks of 6.5 at 5.4 eV, 5.6 at 6.7 eV, 2.6 at 8.4 eV and 2.3 at 9.5 eV.", "Spin–orbit coupling, which is left out, narrows the least direct gap by 0.11 eV, and may move the onsets by as much."]}, "run_times": {"this_property": ["HSE06 single point with band energies (5 atoms, 54 k-points, bands at 2 k-points): 9 s on 16 vCPUs (Intel Xeon).", "r²SCAN+rVV10 single point with independent-particle optics (5 atoms, 128 k-points, 47 bands, k·p interpolation between the k-points): 17 s on 4 vCPUs (Intel Xeon).", "r²SCAN+rVV10 single point with independent-particle optics (5 atoms, 128 k-points, 1 k-point for the optics, 13 empty bands): 10 s on 4 vCPUs (Intel Xeon).", "Together these used 4.2 vCPU-minutes."]}}